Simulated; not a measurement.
{"formula": "AuCrSe2", "space_group": "R-3m", "property": "orbital make-up of the electronic states", "method": {"name": "r²SCAN, with Löwdin's projections of the states", "program": "our DFT code", "known_error": "In our tests on 61 crystals, our DFT code and VASP agreed within 0.05 eV on a centre and 1 point on a share nine times in ten, but another choice of orbitals often changes a share by 10 to 60% of itself, and typically moves a centre by 0.1 eV, or by 0.3 for an early metal's d and 0.7 for a metal's p."}, "notes": ["Our DFT code projects the states on free atoms' orbitals, made orthogonal by Löwdin's method, and our own script averages over energy, so counts and shares are approximate.", "A shell's centre is the mean energy of the middle 80% of its filled states, over all its element's atoms, and its marks are the means around their 10% and 90% points. Its count includes its share of the bonds, so a formally empty shell has one too.", "Energies are from the valence-band top, and states are counted down to −12 eV, or −17 for Cr 3d and Se 4p. A shell may have gaps between its marks, so its centre is a mean and needn't be a level. Weight in a distant band can pull a mark far out, and the centre too.", "The shares of the highest filled and the lowest empty state are means over any states that are degenerate with them. Those within 0.3 eV can differ, since a flatter band nearby can outweigh that state.", "The rest of the states lies in shells that aren't named, such as most elements' outer s, or in no orbital, as between the atoms. Most metals' empty p shells aren't projected on, so their neighbours' counts and shares take in part of that weight.", "These states are calculated without spin–orbit coupling, which would split Au 5d and Se 4p.", "The remaining notes are on the crystal's structure and ground state.", "With spin–orbit coupling a gap in r²SCAN is usually too narrow, so it needn't be nearer the real one than the gap without.", "r²SCAN can choose the wrong magnetic order, or give one to a crystal that really has none."], "caution": "The crystal's structure or ground state is in some doubt; see the notes after the results.", "values": {"filled_shells": {"Au 5d": {"electrons_per_atom": 9.6, "centre_eV": -3.28, "lower_mark_eV": -5.0, "upper_mark_eV": -2.0}, "Cr 3d": {"electrons_per_atom": 4.7, "centre_eV": -2.52, "lower_mark_eV": -5.2, "upper_mark_eV": -1.4}, "Se 4p": {"electrons_per_atom": 4.6, "centre_eV": -3.46, "lower_mark_eV": -5.9, "upper_mark_eV": -1.3}}, "shares_within_0.3_eV_of_the_valence_band_top_percent": {"Se 4p": 82, "Au 5d": 10, "Cr 3d": 6, "the rest": 2}, "shares_within_0.3_eV_of_the_conduction_band_bottom_percent": {"Cr 3d": 56, "Se 4p": 18, "Au 5d": 3, "the rest": 24}, "shares_of_the_highest_filled_state_percent": {"Se 4p": 87, "Au 5d": 11, "the rest": 2}, "shares_of_the_lowest_empty_state_percent": {"Cr 3d": 61, "Se 4p": 11, "Au 5d": 3, "the rest": 26}}, "structure": {"cell": {"a": 3.727, "c": 22.434}, "sites": [["Au", "3a", 0, 0, 0], ["Cr", "3b", 0, 0, 0.5], ["Se", "6c", 0, 0, 0.1076]], "relaxed_in": "r²SCAN", "starting_structure": "a calculated one from the Alexandria database"}, "ground_state": {"method": "r²SCAN", "program": "our DFT code", "energy_above_hull_meV_per_atom": 0, "magnetic_order": "antiferromagnetic"}, "notes_on_the_results": {"notes": ["The remaining notes are on the crystal's structure and ground state.", "Without a U, the gap in r²SCAN of a compound with moments on an open d shell can be several times too narrow."]}, "run_times": {"this_property": ["Our DFT code, r²SCAN single point with density of states (8 atoms, 9×9×9 k-mesh, 17×17×17 k-mesh for the density of states, spin-polarised): 47 s on 16 vCPUs (AMD EPYC)."]}}